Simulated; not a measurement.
{"formula": "Hf2WSi2", "space_group": "P4/mbm", "property": "Bader charges", "method": {"name": "r²SCAN, with Bader's analysis of the density", "program": "our DFT code", "known_error": "In our tests on over 100 crystals, our DFT code's and VASP's mean charges of an element differed by 0.01 e in the median, and by about 0.3 e at most, in perchlorates, where our DFT code's match a calculation with all the electrons."}, "notes": ["A Bader charge is not an oxidation state: in a salt it's usually smaller, and in an alloy it also counts how the atoms share the space.", "Our own script averages the atoms' charges, and gives any maximum of the density on a bond between two like atoms of a non-metal or metalloid to those atoms.", "Electrons between the atoms, as in an electride, count as an atom's unless the density has a maximum there.", "The values leave out spin–orbit coupling."], "structure": {"cell": {"a": 6.645, "c": 3.737}, "sites": [["Hf", "4g", 0.1743, 0.6743, 0], ["W", "2b", 0, 0, 0.5], ["Si", "4h", 0.3722, 0.8722, 0.5]], "relaxed_in": "r²SCAN", "starting_structure": "a calculated one from the Alexandria database"}, "values": {"mean_charges_e": {"Hf": 1.49, "W": -0.38, "Si": -1.3}, "mean_basin_volumes_Å3": {"Hf": 13.4, "W": 20.5, "Si": 17.6}}, "ground_state": {"method": "r²SCAN", "program": "our DFT code", "energy_above_hull_meV_per_atom": 0, "magnetic_order": "none"}, "notes_on_the_results": {"notes": ["The remaining notes are on the crystal's structure and ground state.", "Spin–orbit coupling takes the ground state's density of states at the Fermi level from 0.25 to 0.20 per eV per atom."]}, "run_times": {"this_property": ["Our DFT code, r²SCAN single point with Bader charges (10 atoms, 512 k-points): 38 s on 4 vCPUs (AMD EPYC)."]}}